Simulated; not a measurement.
{"formula": "Cs4Ce3YS8", "space_group": "R-3m", "property": "magnetic ground state among collinear orders", "method": {"name": "r²SCAN+rVV10", "program": "dft", "known_error": "On compounds of Ce, Yb and the actinides in our tests, it told rightly whether a magnet has a net moment or is an antiferromagnet in 29 of 41, and gave moments to 30 of 43 that have no magnetic order. Its competing phases and elements may have used any of our builds. Put on one zero, their energies agreed within 0.13 meV per atom in nine of ten, but about one magnetic run in fifty ended in another state."}, "notes": ["The moments are spins alone, and a site's is that within a sphere whose radius is about 0.4 of its atom's shortest bond.", "r²SCAN leaves the 4f electron of trivalent Ce at the Fermi level, which can make an insulator a metal. A partly filled 4f shell has several states in r²SCAN, and a calculation can end in one that is up to 0.1 eV per atom above the lowest.", "Beside the open 4f shell of trivalent Ce, Eu or Yb, the gap in r²SCAN+rVV10 usually opens at the 4f levels, and was 4 to 8 times too narrow in our tests on five oxides.", "The moment on Ce is the spin alone, without the orbital moment, which opposes the spin and is usually larger."], "caution": "Some of these results are doubtful; see the notes after them.", "structure": {"cell": {"a": 8.417, "c": 24.092}, "sites": [["Cs", "3a", 0, 0, 0], ["Cs", "9e", 0.5, 0, 0], ["Ce", "9d", 0.5, 0, 0.5], ["Y", "3b", 0, 0, 0.5], ["S", "6c", 0, 0, 0.2295], ["S", "18h", 0.1621, 0.8379, 0.562]], "relaxed_in": "r²SCAN+rVV10", "starting_structure": "a calculated one from the Alexandria database"}, "values": {"magnetic_order": "ferrimagnetic", "kind_of_order_is_decided_in_this_method": false, "net_moment_μB_per_formula_unit": 1.0, "magnetisation_T": 0.024, "site_moments_μB": {"Ce": [0.99, -0.99]}, "list_of_orders": [{"order": "spins opposed in 2/3 of the Ce–Ce pairs at 4.21 Å, 1/3 at 7.29 Å and 2/3 at 8.39 Å", "energy_meV_per_magnetic_atom": -75}, {"order": "spins opposed in 2/3 of the Ce–Ce pairs at 4.21 Å, 1/3 at 7.29 Å and 1/3 at 8.39 Å", "energy_meV_per_magnetic_atom": -75}, {"order": "spins opposed in none of the Ce–Ce pairs at 4.21 Å, none at 7.29 Å and all at 8.39 Å", "energy_meV_per_magnetic_atom": -75}, {"order": "the ground state's order (spins opposed in 2/3 of the Ce–Ce pairs at 4.21 Å, 2/3 at 7.29 Å and 2/3 at 8.39 Å)", "energy_meV_per_magnetic_atom": -75}, {"order": "parallel spins", "energy_meV_per_magnetic_atom": 0}]}, "ground_state": {"method": "r²SCAN+rVV10", "program": "dft", "energy_above_hull_meV_per_atom": 7}, "notes_on_the_results": {"notes": ["By their coarse meshes of k-points, the list's energies can be several meV off.", "The magnetic order is undecided, since the lowest states are too close to rank with confidence. One of them has opposed spins and no net moment, and the values are for another. Spins are opposed in 2/3 of the Ce–Ce pairs at 4.21 Å.", "This is the lowest state found from six collinear starts. The list's distances and energies, per Ce, are from rougher runs with fewer k-points, on the structure relaxed from parallel spins. With the full k-points, and relaxed only where that promised a gain, this state lies 75 meV per Ce below parallel spins. Relaxing this order promised next to no gain, so its structure is the one to which the parallel start relaxed. The order that is lowest in the list ends 0.2 meV per Ce above this one. The list leaves out the state without moments, which lies at +545.", "Started afresh as the opposed orders were, parallel spins lie at −76 meV per Ce too, with another filling of the orbitals. So the differences from parallel spins in the list aren't couplings of the spins, and the order is in doubt."]}}